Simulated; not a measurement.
{"formula": "MnRh2As", "space_group": "Immm", "property": "Bader charges", "method": {"name": "r²SCAN, with Bader's analysis of the density", "program": "our DFT code", "known_error": "In our tests on over 100 crystals, our DFT code's and VASP's mean charges of an element differed by 0.01 e in the median, and by about 0.3 e at most, in perchlorates, where our DFT code's match a calculation with all the electrons."}, "notes": ["A Bader charge is not an oxidation state: in a salt it's usually smaller, and in an alloy it also counts how the atoms share the space.", "Our own script averages the atoms' charges, and gives any maximum of the density on a bond between two like atoms of a non-metal or metalloid to those atoms.", "Electrons between the atoms, as in an electride, count as an atom's unless the density has a maximum there.", "The remaining notes are on the crystal's structure and ground state.", "r²SCAN can give a metal moments that are too large, or that the real one lacks, and can choose the wrong order."], "structure": {"cell": {"a": 3.825, "b": 4.206, "c": 7.025}, "sites": [["Mn", "2a", 0, 0, 0], ["Rh", "4j", 0.5, 0, 0.273], ["As", "2c", 0.5, 0.5, 0]], "relaxed_in": "r²SCAN", "starting_structure": "a calculated one from the Alexandria database"}, "values": {"mean_charges_e": {"Mn": 0.89, "Rh": -0.42, "As": -0.04}, "mean_basin_volumes_Å3": {"Mn": 10.2, "Rh": 15.8, "As": 14.7}}, "ground_state": {"method": "r²SCAN", "program": "our DFT code", "energy_above_hull_meV_per_atom": 105, "magnetic_order": "ferromagnetic"}, "run_times": {"this_property": ["Our DFT code, r²SCAN single point with Bader charges (4 atoms, 3,888 k-points, spin-polarised): 34 s on 16 vCPUs (Intel Xeon)."]}}